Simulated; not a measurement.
{"formula": "CsCuZrTeSe2", "space_group": "Cmcm", "property": "relaxed structure and formation energy", "method": {"name": "r²SCAN+rVV10", "program": "dft"}, "notes": ["A learned potential took the relaxation's first steps, and DFT finished it. No distortion of lower symmetry was looked for, except any that an order of spins or orbitals brings, so the crystal may be unstable against one.", "The values with spin–orbit coupling rest on a further run, with no atom moved. All the others leave it out. The states at the Fermi level that it has with the coupling are averaged over about 0.1 eV.", "The hull is built from a list of measured and predicted phases of these elements, in the same method. Most of those were relaxed by a learned potential and then loosely by DFT, which in a few left the potential's cell as it was.", "In our tests the cohesive energies of 22 transition metals missed by 0.4 eV per atom on average, and a compound carries its elements' errors in proportion.", "Our list of phases has no other structure of this formula, so none was compared.", "r²SCAN+rVV10 puts Cu's and Ag's filled d levels too high, so such a compound's gap is typically 0.6 to 1.1 eV too narrow, and can close."], "caution": "Some of these results are doubtful; see the notes after them.", "values": {"formation_energy_eV_per_atom": -1.204, "energy_above_hull_meV_per_atom": 22, "cohesive_energy_eV_per_atom": 4.34, "band_gap_eV": 0.07, "gap_is_direct": true, "least_direct_gap_eV": 0.07, "density_g_per_cm3": 5.46, "volume_Å3_per_atom": 29.04, "magnetic_order": "none", "formation_energy_with_spin_orbit_eV_per_atom": -1.201, "band_gap_with_spin_orbit_eV": 0.0, "states_at_fermi_level_with_spin_orbit_per_eV_per_atom": 0.03, "dimensions_of_bonding": 3, "is_polar": false, "nearest_neighbours_Å": {"Cu–Se": 2.41, "Cu–Te": 2.59, "Zr–Se": 2.72, "Cs–Se": 3.57}, "neighbours": {"Cs": "6 Se (4 at 3.57 and 2 at 4.18 Å), 2 Te at 3.73 Å, 2 Cs at 3.96 Å and 2 Cu at 3.99 Å", "Cu": "2 Se at 2.41 Å, 2 Te at 2.59 Å and 4 Zr at 3.34 Å [CuSe₂Te₂ tetrahedron, angles 100 to 115°]", "Zr": "4 Se at 2.72 Å, 2 Te at 2.91 Å and 4 Cu at 3.34 Å [ZrSe₄Te₂ octahedron, angles 87 to 93°]", "Te": "2 Cu at 2.59 Å (100° apart), 2 Zr at 2.91 Å and 2 Cs at 3.73 Å", "Se": "1 Cu at 2.41 Å, 2 Zr at 2.72 Å and 3 Cs (2 at 3.57 and 1 at 4.18 Å)"}, "shortest_distances_of_other_pairs_Å": {"Cu–Cu": 3.96, "Zr–Zr": 3.96}, "lowest_mixture_of_other_formulas": [{"formula": "CsCuZrSe3", "space_group": "Cmcm", "share_of_atoms": 0.667, "formation_energy_eV_per_atom": -1.349, "structure_is_from": "the Materials Project"}, {"formula": "CsCuZrTe3", "space_group": "Pnma", "share_of_atoms": 0.333, "formation_energy_eV_per_atom": -0.979, "structure_is_from": "OQMD"}], "energy_above_that_mixture_meV_per_atom": 22}, "structure": {"cell": {"a": 3.964, "b": 16.578, "c": 10.603}, "sites": [["Cs", "4c", 0, 0.2368, 0.25], ["Cu", "4c", 0, 0.528, 0.25], ["Zr", "4a", 0, 0, 0], ["Te", "4c", 0, 0.9274, 0.25], ["Se", "8f", 0, 0.3937, 0.5587]], "relaxed_in": "r²SCAN+rVV10", "before_relaxation": {"source": "a calculated one from the Open Quantum Materials Database", "space_group": "Cmcm", "cell": {"a": 3.992, "b": 16.919, "c": 10.676}, "sites": [["Cs", "4c", 0, 0.2343, 0.25], ["Cu", "4c", 0, 0.527, 0.25], ["Zr", "4a", 0, 0, 0], ["Te", "4c", 0, 0.9267, 0.25], ["Se", "8f", 0, 0.3952, 0.5586]]}}, "notes_on_the_results": {"notes": ["With a gap as narrow as this crystal's, r²SCAN+rVV10 can put the wrong valley lowest, as it does in Ge.", "Through its 2 Te and 2 Se, Cu shares edges with 4 Zr, and corners with 2 Cu (Cu–Te–Cu 100°). Through its 2 Te and 4 Se, Zr shares edges with 4 Cu and 2 Zr, and corners with 2 Zr (Zr–Te–Zr 131°). That count leaves out Cs.", "The formation energy is relative to bcc Cs, fcc Cu, ω-Zr (lower in r²SCAN+rVV10 than its usual form), trigonal Te and trigonal Se.", "No lower state came from starting with parallel spins.", "The band gap is direct, at Γ.", "With spin–orbit coupling any gap is at most 0.02 eV."], "on_the_method": {"known_error": "On compounds with a large volume per atom in our tests, it missed measured formation enthalpies by 0.06 eV per atom and volumes by 1.7% on average. Its competing phases and elements may have used any of our builds. Put on one zero, their energies agreed within 0.13 meV per atom in nine of ten, but about one magnetic run in fifty ended in another state."}}, "run_times": {"relaxation_and_ground_state": ["The learned potential PET-MAD, first guess at the structure, which DFT may not use (12 atoms): 15 s on 4 vCPUs (AMD EPYC).", "r²SCAN+rVV10 single point, 3 runs (12 atoms): from 18 s (120 k-points, light settings) to 22 s (80 k-points) on 4 vCPUs, summing to 61 s.", "r²SCAN+rVV10 single point, 3 runs (12 atoms): from 7 s (120 k-points, spin-polarised, light settings) to 37 s (270 k-points) on 16 vCPUs, summing to 64 s.", "r²SCAN+rVV10 relaxation (12 atoms, 120 k-points, 6 steps): 16 s on 16 vCPUs (Intel Xeon).", "r²SCAN+rVV10 single point with band energies, 2 runs (12 atoms, 144 k-points): 15 s (bands at 16 k-points) and 18 s (bands at 133 k-points) on 16 vCPUs (Intel Xeon).", "r²SCAN+rVV10+SOC single point with band energies (12 atoms, 80 k-points, bands at 9 k-points): 26 s on 16 vCPUs (Intel Xeon).", "r²SCAN+rVV10+SOC single point with density of states (12 atoms, 81 k-points, 648-point k-mesh for the density of states): 6.9 min on 16 vCPUs (Intel Xeon).", "Together these used 2.5 vCPU-hours."]}}